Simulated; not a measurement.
{"material": "Cmcm ZrSi₂(010) on Fm-3m Co₂FeAl(100)", "family": "joints between two conductors", "design": {"substrate": "Co2FeAl", "film": "ZrSi2", "fit": 1}, "method": "One abrupt interface between two stoichiometric slabs in vacuum, at 0 K, with the film strained to the substrate. Each crystal was relaxed beforehand in r²SCAN+rVV10 in VASP. The learned potential PET-MAD ranked its faces and endings, and with D3 chose the arrangement, and but for a ferromagnet set the film's thinning and inner displacements and each slab's far face, which DFT holds as they are. r²SCAN+rVV10 in our DFT code (PAW, 480 eV, dipole correction) relaxed up to 6 Å on each side of the interface, and the same atoms of each slab alone, for up to three pairs of endings. The values are those of the pair with the highest work of separation less what its two cuts cost in the potential.", "check_against_measurements": {"summary": "The works were compared with published values for 30 pairs. The 6 pairs of solid elements, whose values rest on estimated surface energies, were 0.27 J/m² off (root mean square), but the 24 of a metal on a carbide, nitride or boride, mostly measured as liquid drops and then raised by 28% (the median by which the solid metals' calculated surface energies exceed their liquids' measured surface tensions), were 1.3 J/m² too high on average, and their differences hardly beat predicting none (1.15 against 1.26 J/m²). The work functions of 41 faces, nearly all of elements, were 0.31 eV off, and 0.11 eV too low on average. Works between other compounds, and the distance, are unchecked. About a fifth of the library was added after this comparison: most of its magnets, ordered alloys and semimetals, every crystal of over 24 atoms, and those with Pr, Nd or a noble gas.", "properties": {"work of separation": {"bar": "missed, with an error in a change of 1.18 J/m², against a bar of 0.45 and 1.44 for predicting no change", "least_change_taken_as_resolved": "1.45 J/m²"}, "contact potential": {"bar": "missed, with an error in a change of 0.41 eV, against a bar of 0.30 and 0.82 for predicting no change", "least_change_taken_as_resolved": "0.45 eV"}}}, "known_limit": "Where a line on other endings gives only their values, their warnings weren't printed. Such an ending may have a field, charge in its bands, next to no gap or rearranged atoms, as about half of those in a test of junctions did.", "warnings": ["Nothing tests whether the two crystals would react, or whether this interface could be grown. Other faces, endings or oxygen contents can give very different values."], "substrate": {"formula": "Co2FeAl", "space_group": "Fm-3m", "lattice_lengths_A": [5.644, 5.644, 5.644], "face": "(100)", "cells_in_the_ending": 1, "outer_planes_before_relaxing": "Co₂, FeAl at 1.4 Å, Co₂ at 2.8 Å", "bare_work_function_eV": 4.2}, "film": {"formula": "ZrSi2", "space_group": "Cmcm", "lattice_lengths_A": [3.682, 14.811, 3.664], "face": "(010)", "cells_in_the_ending": 1, "outer_planes_before_relaxing": "Si₂, Zr at 2.1 Å, Si at 2.9 Å", "bare_work_function_eV": 5.43}, "fit": "5 cells of ZrSi₂(010) on 4 of Co₂FeAl(100), with [201] along [011], in 63.7 Å² and 140 atoms; the film is strained by −2.6% and −3.1% in the plane and +2.6% along its normal", "values": {"work_of_separation_J_per_m2": 4.94, "shortest_distance_across_A": 2.16, "contact_potential_eV": 1.23}, "standard_errors": {"work_of_separation_J_per_m2": 0.25, "contact_potential_eV": 0.53, "shortest_distance_across_A": 0.01}, "definitions": {"work_of_separation_J_per_m2": "The energy to part the interface into two relaxed slabs, with the film still strained.", "shortest_distance_across_A": "The shortest distance between an atom of the substrate and one of the film.", "contact_potential_eV": "The film's work function less the substrate's, on the bare faces that join.", "standard_errors": "Rough allowances for tied endings, a field in a slab or charge in r²SCAN's bands. They aren't statistical, and leave out the method's own error."}, "search": ["the learned potential PET-MAD, with D3's dispersion, relaxed 48 placings of 6 pairs of endings, and has a work of separation of 4.27 J/m² for this one", "Co₂FeAl ends, before relaxing and in one cell of its face, in Co₂, FeAl at 1.4 Å, Co₂ at 2.8 Å", "ZrSi₂ ends, before relaxing and in one cell of its face, in Si₂, Zr at 2.1 Å, Si at 2.9 Å", "the potential has no spin, and was given Ni in place of Co and Cr in place of Fe", "in the search, ferromagnetic Co₂FeAl kept its bulk's structure throughout"], "other_endings": ["in the same DFT with ZrSi₂ ending in Si, Zr at 0.8 Å, Si₂ at 2.9 Å, which ranks 0.36 J/m² behind: contact potential +0.17 eV and work of separation 4.45 J/m²", "in the same DFT with Co₂FeAl ending in FeAl, Co₂ at 1.4 Å, FeAl at 2.8 Å and ZrSi₂ ending in Si, Zr at 0.8 Å, Si₂ at 2.9 Å, which ranks 2.06 J/m² behind: contact potential +0.34 eV and work of separation 2.75 J/m²", "another pair of endings ties with the first, in this ranking or in the potential's alone, so its values could have come first"], "bonding": "shortest distance across 2.16 Å (Si–Co, the film's atom first); contacts within 1.17 times their covalent radii and 0.7 Å of both atoms' shortest: Si–Co 37.7 per nm² at 2.16–2.52 Å, Si–Fe 3.1 per nm² at 2.75–2.76 Å", "structure": {"cell_A": [[7.981, 0.0, 0.0], [0.0, 7.981, 0.0], [0.0, 0.0, 40.32]], "symbols": "Fe Al Co Co Fe Al Co Co Fe Al Co Co Fe Al Co Co Fe Al Co Co Fe Al Co Co Fe Al Co Co Fe Al Co Co Fe Al Co Co Fe Al Co Co Fe Al Co Co Fe Al Co Co Fe Al Co Co Fe Al Co Co Fe Al Co Co Fe Al Co Co Fe Al Co Co Fe Al Co Co Fe Al Co Co Fe Al Co Co Zr Si Si Zr Si Si Zr Si Si Zr Si Si Zr Si Si Zr Si Si Zr Si Si Zr Si Si Zr Si Si Zr Si Si Zr Si Si Zr Si Si Zr Si Si Zr Si Si Zr Si Si Zr Si Si Zr Si Si Zr Si Si Zr Si Si Zr Si Si", "substrate_atoms": 80, "positions_from_the_learned_potential_A": [[2.0, 2.0, 6.51], [0.0, 0.0, 6.51], [0.0, 2.0, 7.92], [2.0, 0.0, 7.92], [0.0, 0.0, 9.34], [2.0, 2.0, 9.34], [2.0, 0.0, 10.75], [0.0, 2.0, 10.75], [2.0, 2.0, 12.16], [0.0, 0.0, 12.16], [0.0, 2.0, 13.57], [2.0, 0.0, 13.57], [0.0, 0.0, 14.98], [2.0, 2.0, 14.98], [2.0, 0.0, 16.39], [0.0, 2.0, 16.39], [2.0, 2.0, 17.8], [0.0, 0.0, 17.8], [0.0, 2.0, 19.21], [2.0, 0.0, 19.21], [2.0, 5.99, 6.51], [0.0, 3.99, 6.51], [0.0, 5.99, 7.92], [2.0, 3.99, 7.92], [0.0, 3.99, 9.34], [2.0, 5.99, 9.34], [2.0, 3.99, 10.75], [0.0, 5.99, 10.75], [2.0, 5.99, 12.16], [0.0, 3.99, 12.16], [0.0, 5.99, 13.57], [2.0, 3.99, 13.57], [0.0, 3.99, 14.98], [2.0, 5.99, 14.98], [2.0, 3.99, 16.39], [0.0, 5.99, 16.39], [2.0, 5.99, 17.8], [0.0, 3.99, 17.8], [0.0, 5.99, 19.21], [2.0, 3.99, 19.21], [5.99, 2.0, 6.51], [3.99, 0.0, 6.51], [3.99, 2.0, 7.92], [5.99, 0.0, 7.92], [3.99, 0.0, 9.34], [5.99, 2.0, 9.34], [5.99, 0.0, 10.75], [3.99, 2.0, 10.75], [5.99, 2.0, 12.16], [3.99, 0.0, 12.16], [3.99, 2.0, 13.57], [5.99, 0.0, 13.57], [3.99, 0.0, 14.98], [5.99, 2.0, 14.98], [5.99, 0.0, 16.39], [3.99, 2.0, 16.39], [5.99, 2.0, 17.8], [3.99, 0.0, 17.8], [3.99, 2.0, 19.21], [5.99, 0.0, 19.21], [5.99, 5.99, 6.51], [3.99, 3.99, 6.51], [3.99, 5.99, 7.92], [5.99, 3.99, 7.92], [3.99, 3.99, 9.34], [5.99, 5.99, 9.34], [5.99, 3.99, 10.75], [3.99, 5.99, 10.75], [5.99, 5.99, 12.16], [3.99, 3.99, 12.16], [3.99, 5.99, 13.57], [5.99, 3.99, 13.57], [3.99, 3.99, 14.98], [5.99, 5.99, 14.98], [5.99, 3.99, 16.39], [3.99, 5.99, 16.39], [5.99, 5.99, 17.8], [3.99, 3.99, 17.8], [3.99, 5.99, 19.21], [5.99, 3.99, 19.21], [0.39, 5.19, 33.81], [7.58, 2.79, 33.42], [6.78, 4.39, 31.73], [1.19, 3.59, 30.78], [7.58, 2.79, 28.64], [0.4, 5.18, 28.64], [6.78, 4.39, 26.47], [1.2, 3.59, 25.62], [5.18, 3.58, 24.08], [7.57, 2.8, 23.23], [5.99, 2.0, 20.56], [6.97, 4.58, 21.11], [5.18, 3.59, 33.81], [4.38, 1.2, 33.42], [3.59, 2.79, 31.73], [5.98, 1.99, 30.78], [4.39, 1.19, 28.64], [5.19, 3.59, 28.64], [3.59, 2.79, 26.47], [5.99, 1.99, 25.62], [1.99, 1.99, 24.07], [4.4, 1.19, 23.24], [2.84, 0.48, 21.16], [3.5, 2.84, 21.17], [1.99, 1.99, 33.81], [1.19, 7.58, 33.42], [0.4, 1.19, 31.73], [2.79, 0.4, 30.78], [1.19, 7.58, 28.64], [1.99, 1.99, 28.64], [0.4, 1.19, 26.47], [2.79, 0.4, 25.62], [6.79, 0.4, 24.08], [1.19, 7.56, 23.24], [7.39, 6.97, 21.11], [0.48, 1.15, 21.16], [6.78, 0.4, 33.81], [5.98, 5.99, 33.42], [5.19, 7.58, 31.73], [7.58, 6.78, 30.78], [5.98, 5.98, 28.64], [6.78, 0.39, 28.64], [5.19, 7.58, 26.47], [7.58, 6.78, 25.62], [3.58, 6.79, 24.08], [5.99, 5.98, 23.28], [4.58, 5.0, 21.11], [5.0, 7.39, 21.11], [3.59, 6.78, 33.81], [2.79, 4.39, 33.42], [1.99, 5.98, 31.73], [4.39, 5.19, 30.78], [2.79, 4.38, 28.64], [3.59, 6.78, 28.64], [1.99, 5.98, 26.47], [4.39, 5.18, 25.62], [0.4, 5.18, 24.08], [2.8, 4.4, 23.24], [1.15, 3.51, 21.16], [1.99, 5.99, 20.56]], "relaxed_positions_A": [[2.0, 2.0, 6.51], [0.0, 0.0, 6.51], [0.0, 2.0, 7.92], [2.0, 0.0, 7.92], [0.0, 0.0, 9.34], [2.0, 2.0, 9.34], [2.0, 0.0, 10.75], [0.0, 2.0, 10.75], [2.0, 2.0, 12.16], [0.0, 0.0, 12.16], [0.0, 2.0, 13.57], [2.0, 0.0, 13.57], [0.0, -0.0, 14.98], [2.0, 2.0, 14.97], [1.99, -0.0, 16.4], [-0.0, 2.0, 16.4], [2.0, 2.0, 17.77], [0.0, -0.02, 17.81], [-0.02, 2.06, 19.19], [1.93, -0.01, 19.19], [2.0, 5.99, 6.51], [0.0, 3.99, 6.51], [0.0, 5.99, 7.92], [2.0, 3.99, 7.92], [0.0, 3.99, 9.34], [2.0, 5.99, 9.34], [2.0, 3.99, 10.75], [0.0, 5.99, 10.75], [2.0, 5.99, 12.16], [0.0, 3.99, 12.16], [0.0, 5.99, 13.57], [2.0, 3.99, 13.57], [-0.0, 3.99, 14.98], [2.0, 5.99, 14.98], [2.0, 3.99, 16.4], [-0.0, 5.98, 16.42], [2.0, 5.99, 17.79], [-0.02, 3.99, 17.81], [0.02, 5.86, 19.28], [2.06, 4.0, 19.19], [5.99, 2.0, 6.51], [3.99, 0.0, 6.51], [3.99, 2.0, 7.92], [5.99, 0.0, 7.92], [3.99, 0.0, 9.34], [5.99, 2.0, 9.34], [5.99, 0.0, 10.75], [3.99, 2.0, 10.75], [5.99, 2.0, 12.16], [3.99, 0.0, 12.16], [3.99, 2.0, 13.57], [5.99, 0.0, 13.57], [3.99, 0.0, 14.98], [5.99, 2.0, 14.98], [6.0, -0.0, 16.41], [3.99, 1.99, 16.4], [5.99, 2.0, 17.79], [4.01, 0.0, 17.81], [4.01, 1.93, 19.19], [6.11, 0.03, 19.28], [5.99, 5.99, 6.51], [3.99, 3.99, 6.51], [3.99, 5.99, 7.92], [5.99, 3.99, 7.92], [3.99, 3.99, 9.34], [5.99, 5.99, 9.34], [5.99, 3.99, 10.75], [3.99, 5.99, 10.75], [5.99, 5.99, 12.16], [3.99, 3.99, 12.16], [3.99, 5.99, 13.57], [5.99, 3.99, 13.57], [3.99, 3.99, 14.98], [5.99, 5.99, 14.98], [5.97, 3.99, 16.41], [3.99, 6.0, 16.42], [5.99, 5.99, 17.83], [3.99, 4.01, 17.81], [3.97, 6.11, 19.28], [5.86, 3.96, 19.27], [0.39, 5.19, 33.76], [7.58, 2.8, 33.38], [6.78, 4.39, 31.69], [1.19, 3.59, 30.73], [7.58, 2.79, 28.59], [0.4, 5.19, 28.6], [6.78, 4.39, 26.43], [1.2, 3.59, 25.57], [5.18, 3.58, 24.05], [7.58, 2.8, 23.16], [5.99, 2.0, 20.54], [6.97, 4.59, 21.06], [5.18, 3.59, 33.76], [4.38, 1.2, 33.38], [3.59, 2.79, 31.69], [5.98, 2.0, 30.73], [4.39, 1.19, 28.59], [5.19, 3.59, 28.6], [3.59, 2.79, 26.43], [5.98, 1.99, 25.57], [1.99, 1.99, 24.03], [4.39, 1.19, 23.16], [2.94, 0.55, 21.01], [3.43, 2.94, 21.0], [1.99, 2.0, 33.76], [1.19, 7.58, 33.38], [0.4, 1.2, 31.69], [2.79, 0.4, 30.73], [1.19, 7.58, 28.59], [1.99, 1.99, 28.6], [0.4, 1.2, 26.43], [2.79, 0.4, 25.57], [6.79, 0.41, 24.05], [1.2, 7.57, 23.16], [7.37, 6.96, 21.07], [0.56, 1.04, 21.0], [6.78, 0.4, 33.76], [5.98, 5.99, 33.38], [5.18, 7.58, 31.69], [7.58, 6.78, 30.73], [5.98, 5.98, 28.59], [6.78, 0.4, 28.6], [5.19, 7.58, 26.43], [7.58, 6.78, 25.57], [3.58, 6.79, 24.05], [5.98, 5.98, 23.28], [4.6, 5.0, 21.07], [5.0, 7.38, 21.06], [3.58, 6.79, 33.76], [2.79, 4.39, 33.38], [1.99, 5.99, 31.69], [4.39, 5.19, 30.73], [2.79, 4.39, 28.59], [3.59, 6.78, 28.6], [1.99, 5.98, 26.43], [4.39, 5.19, 25.57], [0.41, 5.18, 24.05], [2.79, 4.4, 23.16], [1.05, 3.43, 21.01], [1.99, 5.99, 20.54]], "largest_force_eV_per_A": 0.046}, "run_times": ["structure search with the learned potential PET-MAD and D3 (140 atoms): 177 s on 16 vCPUs (AMD EPYC).", "r²SCAN+rVV10 relaxation of a slab in our DFT code (140 atoms): 2,464 s on 16 vCPUs (AMD EPYC).", "r²SCAN+rVV10 single point of a slab in our DFT code, 3 runs (140 atoms): 269 to 739 s each on 60 vCPUs (AMD EPYC).", "r²SCAN+rVV10 relaxation of a slab in our DFT code, 8 runs (60 to 140 atoms): 15 to 3,266 s each on 16 vCPUs (AMD EPYC).", "r²SCAN+rVV10 single point of a slab in our DFT code, 4 runs (60 to 80 atoms): 40 to 90 s each on 16 vCPUs (AMD EPYC, Intel Xeon).", "r²SCAN+rVV10 single point of a slab in our DFT code, with no result as it stopped with an error, 6 runs: 363 to 1,105 s each on 16 vCPUs (AMD EPYC)."]}